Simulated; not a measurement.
{"formula": "ScRu2Ga", "space_group": "P4/mmm", "property": "magnetic ground state among collinear orders", "method": {"name": "r²SCAN", "program": "dft", "known_error": "On metals with no moment on V to Ni or in an f shell in our tests, it told rightly whether a magnet has a net moment or is an antiferromagnet in 4 of 7, gave moments to 7 of 18 that have no magnetic order, and made weak magnets' moments several times too large. Its competing phases and elements may have used one too. Put on one zero, their energies agreed within 0.13 meV per atom in nine of ten, but about one magnetic run in fifty ended in another state."}, "notes": ["The moments are spins alone, and a site's is that within a sphere whose radius is about 0.4 of its atom's shortest bond."], "caution": "Some of these results are doubtful; see the notes after them.", "values": {"magnetic_order": "ferromagnetic", "kind_of_order_is_decided_in_this_method": false, "net_moment_μB_per_formula_unit": 0.35, "magnetisation_T": 0.069, "site_moments_μB": {"Ru": 0.19}, "spin_polarisation_at_fermi_level_percent": -23, "list_of_orders": [{"order": "parallel spins", "energy_meV_per_magnetic_atom": 0}, {"order": "no moments", "energy_meV_per_magnetic_atom": 1.9}]}, "structure": {"cell": {"a": 4.31, "c": 3.173}, "sites": [["Sc", "1a", 0, 0, 0], ["Ru", "2e", 0, 0.5, 0.5], ["Ga", "1c", 0.5, 0.5, 0]], "relaxed_in": "r²SCAN", "starting_structure": "a calculated one from the Open Quantum Materials Database"}, "ground_state": {"method": "r²SCAN", "program": "dft", "energy_above_hull_meV_per_atom": 0}, "notes_on_the_results": {"notes": ["By their coarse meshes of k-points, the list's energies can be several meV off.", "The polarisation is averaged over about 0.1 eV, and is negative since it favours the minority spin.", "Learned potentials relaxed some other structures of this formula and put them higher, and DFT didn't calculate them, so one may still be lower.", "The magnetic order is undecided, since the lowest states are too close to rank with confidence. One of them has no moments, and the values are for another. DFT often gives a metal weak moments that the real one lacks, so this one's may not be real.", "This is the lowest state found from seven collinear starts. The list's distances and energies, per Ru, are from rougher runs with fewer k-points, on the structure relaxed from parallel spins. With the two compared states relaxed and with the full k-points, the best other state lies 1.3 meV per Ru higher."]}}